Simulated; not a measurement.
{"material": "Im-3m Nb(100) on Fm-3m NbN(100)", "family": "joints between two conductors", "design": {"substrate": "NbN", "film": "Nb", "fit": 1}, "method": "One abrupt interface between two stoichiometric slabs in vacuum, at 0 K, with the film strained to the substrate. Indices are on the axes of each space group's standard setting. Each crystal was relaxed beforehand in r²SCAN+rVV10 in VASP. The learned potential PET-MAD ranked its faces and endings, and with D3 chose the arrangement, and but for magnetic metals and some other magnets set the film's thinning and inner displacements and each slab's far face, which DFT holds as they are. r²SCAN+rVV10 in our DFT code (PAW, 480 eV, dipole correction) relaxed up to 6 Å on each side of the interface, and the same atoms of each slab alone, for up to three pairs of endings. The values are those of the pair with the highest work of separation less the cost of its two cuts, which is the potential's less what the bare slabs gain in DFT.", "check_against_measurements": {"summary": "The works were compared with published values for 30 pairs. The 6 pairs of solid elements, whose values rest on estimated surface energies, were 0.27 J/m² off (root mean square), but the 24 of a metal on a carbide, nitride or boride, mostly measured as liquid drops and then raised by 28% (the median by which the solid metals' calculated surface energies exceed their liquids' measured surface tensions), were 1.3 J/m² too high on average, and their differences hardly beat predicting none (1.15 against 1.26 J/m²). The work functions of 41 faces, nearly all of elements, were 0.31 eV off, and 0.11 eV too low on average. Works between other compounds, and the distance, are unchecked. About a fifth of the library was added after this comparison: most of its magnets, ordered alloys and semimetals, every crystal of over 24 atoms, and those with Pr, Nd or a noble gas.", "properties": {"work of separation": {"bar": "missed, with an error in a change of 1.18 J/m², against a bar of 0.45 and 1.44 for predicting no change", "least_change_taken_as_resolved": "1.45 J/m²"}, "contact potential": {"bar": "missed, with an error in a change of 0.41 eV, against a bar of 0.30 and 0.82 for predicting no change", "least_change_taken_as_resolved": "0.45 eV"}}}, "warnings": ["Nothing tests how far the two crystals would react in time, or whether this interface could be grown. Other faces, endings or oxygen contents can give very different values."], "substrate": {"formula": "NbN", "space_group": "Fm-3m", "lattice_lengths_A": [4.404, 4.404, 4.404], "face": "(100)", "cells_in_the_ending": 1, "outer_planes_before_relaxing": "NbN, NbN at 2.2 Å", "on_the_relaxed_bare_face": "each element's outermost atom lies at a depth of 0.0 Å for N and 0.4 Å for Nb", "bare_work_function_eV": 3.25}, "film": {"formula": "Nb", "space_group": "Im-3m", "lattice_lengths_A": [3.294, 3.294, 3.294], "face": "(100)", "cells_in_the_ending": 1, "outer_planes_before_relaxing": "Nb, Nb at 1.6 Å", "note": "The lattice lengths are the unstrained crystal's, and the bare levels the strained film's.", "bare_work_function_eV": 3.64}, "fit": "8 cells of Nb(100) on 9 of NbN(100), with [011] along [011], in 87.3 Å² and 164 atoms; the film is strained by +0.3% and +0.3% in the plane and −0.2% along its normal", "values": {"work_of_separation_J_per_m2": 2.89, "shortest_distance_across_A": 2.27, "contact_potential_eV": 0.39}, "standard_errors": {}, "definitions": {"work_of_separation_J_per_m2": "The energy to part the interface into two relaxed slabs, with the film still strained.", "shortest_distance_across_A": "The shortest distance between an atom of the substrate and one of the film.", "contact_potential_eV": "The film's work function less the substrate's, on the bare faces that join."}, "search": ["the learned potential PET-MAD, with D3's dispersion, relaxed 32 placings, and has a work of separation of 2.75 J/m² for this one", "NbN ends, before relaxing and in one cell of its face, in NbN, NbN at 2.2 Å"], "other_endings": [], "bonding": "shortest distance across 2.27 Å (Nb–N, the film's atom first); contacts within 1.17 times their covalent radii and 0.7 Å of both atoms' shortest: Nb–N 13.7 per nm² at 2.27–2.43 Å, Nb–Nb 18.3 per nm² at 2.59–3.06 Å", "structure": {"cell_A": [[9.343, 0.0, 0.0], [0.0, 9.343, 0.0], [0.0, 0.0, 38.4]], "symbols": "Nb N Nb N Nb N Nb N Nb N Nb N Nb N Nb N Nb N Nb N Nb N Nb N Nb N Nb N Nb N Nb N Nb N Nb N Nb N Nb N Nb N Nb N Nb N Nb N Nb N Nb N Nb N Nb N Nb N Nb N Nb N Nb N Nb N Nb N Nb N Nb N Nb N Nb N Nb N Nb N Nb N Nb N Nb N Nb N Nb N Nb N Nb N Nb N Nb N Nb N Nb N Nb N Nb N Nb N Nb Nb Nb Nb Nb Nb Nb Nb Nb Nb Nb Nb Nb Nb Nb Nb Nb Nb Nb Nb Nb Nb Nb Nb Nb Nb Nb Nb Nb Nb Nb Nb Nb Nb Nb Nb Nb Nb Nb Nb Nb Nb Nb Nb Nb Nb Nb Nb Nb Nb Nb Nb Nb Nb Nb Nb", "substrate_atoms": 108, "positions_from_the_learned_potential_A": [[1.56, 1.56, 7.93], [0.01, 0.0, 7.65], [0.0, 0.0, 9.85], [1.56, 1.56, 10.04], [1.56, 1.56, 12.2], [0.0, -0.0, 12.2], [0.02, 9.1, 14.3], [1.62, 1.28, 14.48], [1.61, 1.38, 16.72], [0.05, 9.13, 16.5], [0.25, 9.17, 18.72], [1.66, 1.47, 18.94], [1.56, 4.67, 7.93], [0.01, 3.12, 7.65], [0.0, 3.12, 9.85], [1.56, 4.67, 10.04], [1.56, 4.67, 12.2], [0.0, 3.11, 12.2], [0.23, 3.02, 14.31], [1.79, 4.59, 14.42], [1.73, 4.58, 16.75], [0.18, 3.03, 16.55], [9.33, 2.82, 18.79], [1.68, 4.52, 18.72], [1.56, 7.79, 7.93], [0.01, 6.23, 7.65], [0.0, 6.23, 9.85], [1.56, 7.79, 10.04], [1.56, 7.79, 12.2], [0.0, 6.23, 12.2], [0.08, 5.94, 14.3], [1.61, 7.54, 14.48], [1.62, 7.56, 16.73], [0.06, 6.0, 16.54], [9.32, 6.19, 18.79], [1.67, 7.53, 18.95], [4.68, 1.56, 7.93], [3.12, 0.0, 7.65], [3.12, 0.0, 9.85], [4.67, 1.56, 10.04], [4.67, 1.56, 12.2], [3.11, -0.0, 12.2], [3.2, 9.06, 14.3], [4.72, 1.31, 14.51], [4.74, 1.33, 16.78], [3.18, 9.13, 16.5], [3.08, 9.17, 18.71], [4.84, 1.32, 19.1], [4.68, 4.67, 7.93], [3.12, 3.12, 7.65], [3.12, 3.12, 9.85], [4.67, 4.67, 10.04], [4.67, 4.67, 12.2], [3.11, 3.11, 12.2], [3.14, 2.87, 14.31], [4.74, 4.4, 14.48], [4.71, 4.48, 16.73], [3.17, 2.91, 16.55], [3.36, 2.8, 18.79], [4.7, 4.5, 18.95], [4.68, 7.79, 7.93], [3.12, 6.23, 7.65], [3.12, 6.23, 9.85], [4.67, 7.79, 10.04], [4.67, 7.79, 12.2], [3.11, 6.23, 12.2], [3.35, 6.14, 14.3], [4.9, 7.7, 14.52], [4.83, 7.69, 16.79], [3.28, 6.13, 16.53], [3.37, 6.19, 18.79], [4.85, 7.68, 19.11], [7.79, 1.56, 7.93], [6.24, 0.0, 7.65], [6.23, 0.0, 9.85], [7.79, 1.56, 10.04], [7.79, 1.56, 12.2], [6.23, -0.0, 12.2], [6.46, 9.25, 14.3], [8.01, 1.47, 14.51], [7.93, 1.45, 16.77], [6.4, 9.24, 16.54], [6.35, 9.17, 18.76], [7.84, 1.33, 19.08], [7.79, 4.67, 7.93], [6.24, 3.12, 7.65], [6.23, 3.12, 9.85], [7.79, 4.67, 10.04], [7.79, 4.67, 12.2], [6.23, 3.11, 12.2], [6.3, 2.82, 14.3], [7.83, 4.42, 14.48], [7.85, 4.46, 16.72], [6.27, 2.89, 16.5], [6.34, 3.08, 18.71], [7.98, 4.5, 18.94], [7.79, 7.79, 7.93], [6.24, 6.23, 7.65], [6.23, 6.23, 9.85], [7.79, 7.79, 10.04], [7.79, 7.79, 12.2], [6.23, 6.23, 12.2], [6.26, 6.0, 14.3], [7.85, 7.52, 14.51], [7.84, 7.59, 16.78], [6.29, 6.04, 16.5], [6.34, 5.91, 18.71], [7.83, 7.68, 19.1], [1.66, 6.83, 30.75], [4.0, 6.83, 29.29], [4.0, 9.17, 27.63], [4.0, 6.83, 25.97], [3.96, 9.16, 24.35], [3.96, 6.79, 22.69], [4.28, 9.16, 21.09], [6.33, 6.83, 30.75], [8.67, 6.83, 29.29], [8.68, 9.17, 27.63], [8.67, 6.83, 25.97], [8.71, 9.16, 24.35], [8.7, 6.8, 22.69], [8.39, 9.17, 21.09], [8.67, 4.49, 30.75], [1.67, 4.5, 29.29], [1.67, 6.83, 27.63], [1.67, 4.5, 25.97], [1.66, 6.85, 24.32], [1.65, 4.48, 22.71], [1.66, 6.82, 21.05], [1.66, 2.16, 30.75], [4.0, 2.16, 29.29], [4.0, 4.5, 27.63], [4.0, 2.16, 25.97], [4.02, 4.49, 24.33], [3.96, 2.19, 22.69], [3.99, 4.49, 21.05], [4.0, 4.49, 30.75], [6.34, 4.5, 29.29], [6.34, 6.83, 27.63], [6.34, 4.5, 25.97], [6.33, 6.79, 24.35], [6.33, 4.49, 22.58], [6.33, 7.11, 21.09], [6.33, 2.16, 30.75], [8.67, 2.16, 29.29], [8.68, 4.5, 27.63], [8.67, 2.16, 25.97], [8.65, 4.49, 24.33], [8.69, 2.18, 22.7], [8.62, 4.49, 21.07], [8.67, 9.16, 30.75], [1.67, 9.17, 29.29], [1.67, 2.16, 27.63], [1.67, 9.17, 25.97], [1.66, 2.14, 24.33], [1.66, 9.16, 22.58], [1.66, 2.12, 21.06], [4.0, 9.16, 30.75], [6.34, 9.17, 29.29], [6.34, 2.16, 27.63], [6.34, 9.17, 25.97], [6.33, 2.2, 24.35], [6.33, 9.16, 22.86], [6.33, 1.87, 21.09]], "relaxed_positions_A": [[1.56, 1.56, 7.93], [0.01, 0.0, 7.65], [0.0, 0.0, 9.85], [1.56, 1.56, 10.04], [1.56, 1.56, 12.2], [0.0, 0.0, 12.2], [-0.15, 9.41, 14.31], [1.62, 1.39, 14.33], [1.51, 1.68, 16.44], [0.01, 9.37, 16.52], [0.14, 9.39, 18.68], [1.55, 1.67, 18.73], [1.56, 4.67, 7.93], [0.01, 3.12, 7.65], [0.0, 3.12, 9.85], [1.56, 4.67, 10.04], [1.56, 4.67, 12.2], [0.0, 3.11, 12.2], [0.21, 3.12, 14.36], [1.56, 4.87, 14.39], [1.52, 4.63, 16.67], [-0.07, 3.17, 16.62], [9.2, 3.02, 18.88], [1.55, 4.71, 18.6], [1.56, 7.79, 7.93], [0.01, 6.23, 7.65], [0.0, 6.23, 9.85], [1.56, 7.79, 10.04], [1.56, 7.79, 12.2], [0.0, 6.23, 12.2], [-0.19, 6.2, 14.35], [1.38, 7.77, 14.35], [1.62, 7.78, 16.47], [0.03, 6.28, 16.59], [9.17, 6.41, 18.84], [1.55, 7.75, 18.74], [4.68, 1.56, 7.93], [3.12, 0.0, 7.65], [3.12, 0.0, 9.85], [4.67, 1.56, 10.04], [4.67, 1.56, 12.2], [3.11, 0.0, 12.2], [3.15, 9.11, 14.34], [4.5, 1.52, 14.5], [4.67, 1.59, 16.74], [3.1, 9.43, 16.51], [2.98, 9.38, 18.67], [4.75, 1.52, 19.18], [4.68, 4.67, 7.93], [3.12, 3.12, 7.65], [3.12, 3.12, 9.85], [4.67, 4.67, 10.04], [4.67, 4.67, 12.2], [3.11, 3.11, 12.2], [2.96, 3.14, 14.34], [4.66, 4.68, 14.34], [4.65, 4.72, 16.48], [3.12, 3.15, 16.59], [3.25, 3.0, 18.85], [4.59, 4.71, 18.76], [4.68, 7.79, 7.93], [3.12, 6.23, 7.65], [3.12, 6.23, 9.85], [4.67, 7.79, 10.04], [4.67, 7.79, 12.2], [3.11, 6.23, 12.2], [3.14, 6.42, 14.34], [4.87, 7.78, 14.49], [4.65, 7.84, 16.72], [3.1, 6.21, 16.57], [3.26, 6.43, 18.82], [4.76, 7.91, 19.15], [7.79, 1.56, 7.93], [6.24, 0.0, 7.65], [6.23, 0.0, 9.85], [7.79, 1.56, 10.04], [7.79, 1.56, 12.2], [6.23, 0.0, 12.2], [6.23, 9.51, 14.31], [7.85, 1.66, 14.54], [7.78, 1.6, 16.79], [6.22, 9.38, 16.54], [6.23, 9.4, 18.71], [7.7, 1.52, 19.2], [7.79, 4.67, 7.93], [6.24, 3.12, 7.65], [6.23, 3.12, 9.85], [7.79, 4.67, 10.04], [7.79, 4.67, 12.2], [6.23, 3.11, 12.2], [6.17, 2.9, 14.3], [7.79, 4.45, 14.31], [7.8, 4.78, 16.41], [6.24, 3.15, 16.5], [6.22, 3.29, 18.67], [7.85, 4.7, 18.72], [7.79, 7.79, 7.93], [6.24, 6.23, 7.65], [6.23, 6.23, 9.85], [7.79, 7.79, 10.04], [7.79, 7.79, 12.2], [6.23, 6.23, 12.2], [6.4, 6.19, 14.37], [7.73, 7.89, 14.52], [7.77, 7.84, 16.78], [6.2, 6.31, 16.55], [6.22, 6.11, 18.69], [7.69, 7.91, 19.18], [1.55, 7.06, 30.66], [3.89, 7.07, 29.2], [3.9, 9.41, 27.55], [3.9, 7.07, 25.89], [3.87, 9.4, 24.29], [3.86, 7.04, 22.6], [4.17, 9.4, 20.97], [6.23, 7.06, 30.66], [8.56, 7.07, 29.2], [8.57, 9.41, 27.55], [8.57, 7.07, 25.89], [8.59, 9.41, 24.29], [8.59, 7.04, 22.61], [8.29, 9.4, 20.98], [8.56, 4.73, 30.66], [1.56, 4.73, 29.2], [1.56, 7.07, 27.55], [1.56, 4.73, 25.89], [1.56, 7.06, 24.23], [1.55, 4.73, 22.49], [1.56, 7.19, 20.96], [1.55, 2.39, 30.66], [3.89, 2.4, 29.2], [3.9, 4.74, 27.55], [3.9, 2.4, 25.89], [3.89, 4.74, 24.23], [3.86, 2.42, 22.61], [4.01, 4.74, 20.96], [3.89, 4.73, 30.66], [6.23, 4.73, 29.2], [6.23, 7.07, 27.55], [6.23, 4.73, 25.89], [6.23, 7.04, 24.29], [6.22, 4.73, 22.55], [6.22, 7.34, 20.96], [6.23, 2.39, 30.66], [8.56, 2.4, 29.2], [8.57, 4.74, 27.55], [8.57, 2.4, 25.89], [8.57, 4.73, 24.23], [8.6, 2.43, 22.61], [8.42, 4.73, 20.97], [8.56, 9.4, 30.66], [1.56, 9.4, 29.2], [1.56, 2.4, 27.55], [1.56, 9.41, 25.89], [1.56, 2.4, 24.23], [1.56, 9.39, 22.55], [1.56, 2.24, 20.97], [3.89, 9.4, 30.66], [6.23, 9.4, 29.2], [6.23, 2.4, 27.55], [6.23, 9.41, 25.89], [6.23, 2.43, 24.29], [6.23, 9.4, 22.76], [6.22, 2.12, 20.98]], "largest_force_eV_per_A": 0.078}, "run_times": ["structure search with the learned potential PET-MAD and D3 (164 atoms): 339 s on 16 vCPUs (AMD EPYC).", "r²SCAN+rVV10 relaxation of a slab in our DFT code, 5 runs (56 to 164 atoms): 49 to 3,008 s each on 16 vCPUs (AMD EPYC, Intel Xeon).", "r²SCAN+rVV10 single point of a slab in our DFT code (164 atoms): 171 s on 60 vCPUs (Intel Xeon).", "r²SCAN+rVV10 single point of a slab in our DFT code, 2 runs (56 to 108 atoms): 52 to 129 s each on 16 vCPUs (AMD EPYC)."]}